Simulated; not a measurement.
{"property": "capture of carriers at a defect's level", "host": "silicon", "formula": "Si", "space_group": "Fd-3m", "defect": "Pt on a site of Si next to an interstitial F", "symbol": "Pt_Si–F_i", "level": "(+1/0)", "method": "Every value is calculated by DFT, and not measured, in our plane-wave PAW DFT code. Each is under its method's name: the screened hybrid HSE06; DD-r²SCAN, which is r²SCAN with a share of 1/ε∞ = 0.089 of unscreened exact exchange; the middle-range hybrid HISS; or plain r²SCAN, whose gap is too narrow. The cell has 216 sites, on r²SCAN's lattice, with a shifted 2×2×2 k-mesh and smooth cutoffs centred on 510 eV (HSE06 and HISS) and 570 eV (DD-r²SCAN and r²SCAN). Each charge's start came from a search of many sites, shapes and spins in r²SCAN and HSE06, on an earlier build. HSE06 relaxed those starts. To find two states that a downhill path joins, one charge's structure is then given the other charge and relaxed. Each method relaxed both states at those spins, and followed each along the line through the minima, with closed shells kept unpolarised. Lower electronic states were searched for at both minima's structures, and not at the other points. The points take a looser SCF tolerance than the default, which moved a test's energy by under 0.2 meV. Where the carrier leaves its orbital on the defect, the difference of the two curves is extended as a straight line. Levels have Kumagai and Oba's correction (Phys. Rev. B 89, 195205), and count from that method's own band edges. Cross-sections follow Alkauskas, Yan and Van de Walle (Phys. Rev. B 90, 075202), on each method's anharmonic curves. All take HSE06's electron–phonon coupling with the bands within 26 meV of the edge, uncorrected for the cell's charge, and a point charge's Sommerfeld factor at HSE06's harmonic mean mass. That analysis is by our own code. There is no spin–orbit coupling, dispersion term, vibrational entropy or narrowing of the gap by vibrations.", "lab_check": {"result": "This kind missed most of the marks that were set before it was compared with measurements. Only its levels passed. The figures are HSE06's, mostly for Si, Ge and GaN, and no gate oxide or silicon nitride was checked.", "levels": "Passed in HSE06 and DD-r²SCAN, and missed in the other two. 55 of 57 were found, and missed by 0.13 eV on average (10% of the gap), and by up to 0.67. DD-r²SCAN's missed by 0.13, HISS's by 0.18 and r²SCAN's by 0.28. Differences within a host missed by 0.14 eV, which is 90% of their mean size, though those over 0.2 eV had the right sign in 93% of pairs. The only three in oxides (Ga₂O₃ and ZnO) were all about 0.4 eV too shallow (34 to 71% of their depth). HSE06's gaps of GaN and AlN are 8% too narrow, and the other hybrids' 5 to 16% too wide. Oxides' gaps may be further off.", "relaxation_energies": "Missed. 20 were too large by 0.17 eV on average (53% of the measured mean), as an offset and not a factor, and the other hybrids' were larger still. In GaN about 0.07 eV of that comes from how the measured ones are defined. Changes within a host were good to 28%, and those over 0.1 eV had the right sign in 96% of pairs. Ten phonon energies were 37% too low, largely as they leave out the ions beyond the cell.", "light": "Missed. All 16 energies were too low, by 0.45 eV on average (17%; DD-r²SCAN's missed by 12% and HISS's by 11%) and by up to 1.3 in ZnO, though changes over 0.2 eV within a host all had the right sign. Ten widths in GaN were within 11% on average, but their order was unreliable.", "cross_sections": "Missed badly. 30 of 44 got a value. The 16 that release under three times their relaxation energy were off by a median factor of 10, and by up to 10⁵. The other 14 were off by a median factor of about 6,000, and by up to 10¹⁰ or more, nearly all too low, as were all 7 at attractive centres.", "barriers": "Missed. The cross-sections' own had a value for only 11, which missed by 0.02 eV on average, or as much as their size. Of the 16 classical barriers on the curves, 8 were under 0.1 eV, and the rest were 0.12 to 2.3 eV. So a high barrier or a small cross-section here doesn't show that the real capture is slow."}, "known_error": "A random sample, of 69 levels of 25 defects, was repeated in HSE06 in a cell about twice as large, at one k-point. In gaps over 2 eV the levels moved by 0.3% of the gap on average, the relaxation energies by 1.5% of their mean and the barriers by 5% of theirs. In narrower gaps those were 1.3%, 7% and 27%, the last mostly in a few cases. Cross-sections typically moved under twofold, but at worst by over 10⁵ (in Ge). By the later, fuller set of those repeats, about one in nine distances between the minima, and one in seven Huang–Rhys factors, moved by 10% or more. Searching 26 crossings in all coordinates changed their barriers by about 20% of their mean, and lowered 5 by over 0.1 eV. In a small cell, VASP's HSE06 repeated 172 sums of the two relaxation energies to 0.3% of their mean in the wider gaps, and to 0.5% in the narrower. In one more it ended in another electronic state, and was 55% higher. A barrier that rests on an extended curve is rough. Searching 61 defects again, with three times the random moves, found a lower state at 7 of their 183 stable charges (4%).", "definitions": "Q is the mass-weighted distance along the straight line from the higher charge's minimum (x = 0) to the lower's (x = 1). A charge's relaxation energy is its energy at the other's structure above its own minimum. Its phonon energy is from the cell's curvature along Q about that minimum, and its Huang–Rhys factor counts the phonons in its relaxation. A barrier on the curves is the least classical energy at which the two states meet, with the carrier at its band's edge. Tunnelling or a crossing off the line can make a real activation energy far lower, and a repulsive centre's field adds to it. Marcus's is (released − λ)²/4λ, for the mean relaxation energy λ, where the two are within twofold. A capture is inverted if it releases more than the final charge's relaxation energy. Light's energies are vertical ones, between the level and that band's edge. They're given where they lie in the gap and both charges keep the carrier on the defect, and don't show that it glows. A width is at half height, for a Gaussian. It takes one vibration along the line for all those in the cell, and so is narrower than they would give wherever soft and stiff ones both take part. A cross-section is for direct capture by many phonons alone, into one final structure, and is the coefficient over √(3kT/m), with the density-of-states mass. It leaves out capture through excited or hydrogen-like states, other vibrations, Auger capture and light, so a real one can be far larger. The carrier is taken to be in its band, though many oxides trap holes by themselves. A host's atom between the sites, with an empty site beside it, has sometimes just swung aside by about 1 Å, with its bonds whole. A small v is a vacancy.", "notes_with_values_in_HSE06_unless_they_name_another_method": ["Some of these results are doubtful; see the notes after them."], "band_gap_eV": {"HSE06": 1.14, "DD-r²SCAN": 1.15, "HISS": 1.42, "r²SCAN": 0.77}, "level_above_valence_band_eV": {"HSE06": 0.87, "DD-r²SCAN": 0.82, "HISS": 1.04, "r²SCAN": 0.62}, "distance_between_the_minima_u½Å": {"HSE06": 1.78, "DD-r²SCAN": 1.73, "HISS": 1.86, "r²SCAN": 1.59}, "longest_move_of_an_atom_Å": {"HSE06": 0.1, "DD-r²SCAN": 0.09, "HISS": 0.1, "r²SCAN": 0.09}, "states": [{"charge": 1, "net_spin_μB": 0, "structure_in_HSE06": "One F lies between the sites, with 1 Si at 1.62 Å. One Pt lies between the sites, with 6 Si at 2.37 to 2.71 Å and 1 F at 2.83 Å. A 4-fold site of Si is empty, 1.07 Å from the F and 1.76 Å from the Pt. Those two atoms are 2.83 Å apart.", "relaxation_energy_eV": {"HSE06": 0.09, "DD-r²SCAN": 0.08, "HISS": 0.1, "r²SCAN": 0.07}, "phonon_energy_meV": {"HSE06": 15, "DD-r²SCAN": 15, "HISS": 15, "r²SCAN": 15}, "Huang_Rhys_factor": {"HSE06": 5.7, "DD-r²SCAN": 5.4, "HISS": 6.5, "r²SCAN": 4.5}}, {"charge": 0, "net_spin_μB": 1, "structure_in_HSE06": "One F lies between the sites, with 1 Si at 1.61 Å. One Pt lies between the sites, with 6 Si at 2.32 to 2.76 Å and 1 F at 2.77 Å. A 4-fold site of Si is empty, 1.11 Å from the F and 1.66 Å from the Pt. Those two atoms are 2.77 Å apart.", "relaxation_energy_eV": {"HSE06": 0.08, "DD-r²SCAN": 0.07, "HISS": 0.09, "r²SCAN": 0.03}, "phonon_energy_meV": {"HSE06": 14, "DD-r²SCAN": 14, "HISS": 15, "r²SCAN": 13}, "Huang_Rhys_factor": {"HSE06": 5.4, "DD-r²SCAN": 5.1, "HISS": 6.1, "r²SCAN": 2.5}}], "electron_capture": {"reaction": "Pt_Si–F_i(+1) + e⁻ → Pt_Si–F_i(0)", "centre": "attractive", "energy_released_eV": {"HSE06": 0.27, "DD-r²SCAN": 0.33, "HISS": 0.38, "r²SCAN": 0.15}, "barrier_rests_on_an_extended_curve_in": "HSE06, DD-r²SCAN, HISS and r²SCAN", "barrier_on_the_curves_eV": {"HSE06": 0.13, "DD-r²SCAN": 0.24, "HISS": 0.25, "r²SCAN": 0.1}, "Marcus's_barrier_eV": {"HSE06": 0.11, "DD-r²SCAN": 0.21, "HISS": 0.22}, "emitted_light_eV": {"HSE06": 0.2, "DD-r²SCAN": 0.26, "HISS": 0.29, "r²SCAN": 0.12}, "its_width_at_0_K_eV": {"HSE06": 0.08, "DD-r²SCAN": 0.08, "HISS": 0.08}, "absorbed_light_that_frees_the_carrier_eV": {"HSE06": 0.36, "DD-r²SCAN": 0.41, "HISS": 0.48, "r²SCAN": 0.22}, "no_cross_section": "No usable electron–phonon coupling was obtained."}, "hole_capture": {"reaction": "Pt_Si–F_i(0) + h⁺ → Pt_Si–F_i(+1)", "centre": "neutral", "energy_released_eV": {"HSE06": 0.87, "DD-r²SCAN": 0.82, "HISS": 1.04, "r²SCAN": 0.62}, "barrier_rests_on_an_extended_curve_in": "HSE06, DD-r²SCAN and r²SCAN", "barrier_on_the_curves_eV": {"HSE06": 1.6, "DD-r²SCAN": 1.55, "HISS": 1.94, "r²SCAN": 0.97}, "Marcus's_barrier_eV": {"HSE06": 1.88, "DD-r²SCAN": 1.77, "HISS": 2.31}, "emitted_light_eV": {"HSE06": 0.78, "DD-r²SCAN": 0.74, "HISS": 0.94, "r²SCAN": 0.56}, "its_width_at_0_K_eV": {"HSE06": 0.09, "DD-r²SCAN": 0.08, "HISS": 0.09, "r²SCAN": 0.08}, "absorbed_light_that_frees_the_carrier_eV": {"HSE06": 0.94, "DD-r²SCAN": 0.89, "HISS": 1.13, "r²SCAN": 0.66}, "doubts_on_the_cross_section": "In HSE06 the capture releases over three times its relaxation energy, where one vibration gives far too little, and other routes usually take over. The coupling is that of one of several orbitals of nearly the same energy, so the carrier's own may differ.", "direct_multiphonon_cross_section_at_300_K_cm²": {"HSE06": "under 1e-24", "DD-r²SCAN": "under 1e-24", "HISS": "under 1e-24", "r²SCAN": "under 1e-24"}, "in_HSE06": {"coupling_eV_per_u½Å": 0.0037, "coupling_taken_at": "Pt_Si–F_i(+1)", "Sommerfeld_factor_at_300_K": 1.0}}, "agreement_between_methods": {"the_level_lies": {"in the gap's upper half": "HSE06, DD-r²SCAN, HISS and r²SCAN"}, "the_lower_barrier_on_the_curves_is": {"the electron's": "HSE06, DD-r²SCAN, HISS and r²SCAN"}, "the_electron's_capture_is": {"inverted": "HSE06, DD-r²SCAN, HISS and r²SCAN"}, "the_hole's_capture_is": {"inverted": "HSE06, DD-r²SCAN, HISS and r²SCAN"}, "range_of_λ_among_the_hybrids_as_percent_of_its_mean": 22}, "atoms_in_HSE06": {"orbital_that_takes_the_carrier": "By Löwdin's projections at x = 0.5 and one k-point, which can make like atoms differ, it has 21% on Si3 (mostly p), 20% on Si4 (mostly p) and 12% on Pt1 (mostly d), and 12% on the half of the atoms that is furthest from the defect.", "bonds_and_near_distances_that_change_most_Å_from_+1_to_0": ["Si6–Pt1 2.705 → 2.757", "Si7–Pt1 2.706 → 2.756", "Si2–Pt1 2.373 → 2.325", "Si3–Si8 2.366 → 2.337", "Si9–Si4 2.366 → 2.338", "Si8–Si10 2.381 → 2.359"], "columns": "atom | place at x = 0, in Å from the defect's middle | move to x = 1, in Å | moments at x = 0 and 1, in μB", "nearest_atoms": ["Pt1 | -0.88 -0.88 0.88 | 0.06 0.06 -0.05 | 0.00 0.16", "F1 | 0.75 0.75 -0.75 | 0.08 -0.02 0.01 | 0.00 0.01", "Si1 | 1.69 1.69 -1.69 | 0.02 0.01 -0.01 | 0.00 0.00", "Si2 | 1.42 -1.28 1.28 | -0.01 0.02 -0.02 | 0.00 0.00", "Si3 | -1.28 1.42 1.28 | 0.03 0.03 0.04 | 0.00 0.15", "Si4 | -1.28 -1.28 -1.42 | 0.03 -0.05 -0.03 | 0.00 0.15", "Si5 | 0.09 -2.67 2.67 | -0.03 0.03 -0.03 | 0.00 0.01", "Si6 | -2.67 -2.67 -0.09 | 0.02 0.00 -0.02 | 0.00 0.03", "Si7 | -2.67 0.09 2.67 | 0.02 0.03 0.00 | 0.00 0.03", "Si8 | 0.15 2.81 2.55 | -0.01 0.04 0.04 | 0.00 0.03", "Si9 | 0.15 -2.55 -2.81 | -0.01 -0.04 -0.03 | 0.00 0.03", "Si10 | -1.22 4.19 3.92 | 0.00 0.02 0.03 | 0.00 0.02"]}, "curves_in_HSE06": {"columns": "x | Q in u½Å | the cell's energy in eV above its own minimum, of Pt_Si–F_i(+1) | of Pt_Si–F_i(0). Brackets mark a point that the curve leaves out, as one charge's electrons are changing their state there or before it, and a dash one that wasn't obtained.", "points": ["-5.60 | -9.97 | 2.593 | –", "-4.09 | -7.28 | 1.397 | –", "-2.67 | -4.75 | 0.597 | –", "-1.28 | -2.28 | 0.139 | (0.228)", "0.00 | 0.00 | 0.000 | 0.078", "0.25 | 0.45 | 0.005 | 0.044", "0.50 | 0.89 | 0.021 | 0.019", "0.75 | 1.34 | 0.048 | 0.005", "1.00 | 1.78 | 0.086 | 0.000", "2.32 | 4.14 | 0.463 | 0.142", "3.71 | 6.61 | 1.180 | 0.604", "5.12 | 9.11 | 2.223 | 1.401", "6.60 | 11.75 | (3.623) | 2.597"]}, "host_crystal": {"primitive_cell_Å": ["0.0000 2.7221 -2.7221", "-2.7221 -2.7221 0.0000", "0.0000 2.7221 2.7221"], "supercell_matrix": [[-3, -6, -3], [-3, 0, 3], [-3, 0, -3]], "nearest_image_Å": 16.3, "means_over_directions_in_HSE06": {"optical_permittivity": 11.22, "static_permittivity": 11.2}, "masses_of_one_band_and_valley_in_HSE06": {"electron": {"density_of_states": 0.32, "harmonic_mean": 0.26}, "hole": {"density_of_states": 0.57, "harmonic_mean": 0.22}}}, "notes_on_the_results": {"notes_with_values_in_HSE06_unless_they_name_another_method": ["In Pt_Si–F_i(+1), Pt has left its site.", "This Pt_Si–F_i(0) lies 0.19 eV above the lowest that was found at that charge, and so is metastable. The level between the two charges' lowest states is at 0.68 eV from the valence band's edge.", "In Pt_Si–F_i(0), Pt has left its site.", "In r²SCAN the carrier changes its orbital on the defect between the minima. The curves keep to one orbital, so barriers beyond that change are less sure."]}, "run_times": ["HSE06 relaxation and search for lower electronic states in our DFT code, 4 runs (217 atoms): 44 to 117 s each on one H100.", "HSE06 in our DFT code: both charges' relaxations, the points of both curves, and the searches for lower electronic states (217 atoms): 655 s on one H100.", "HSE06 relaxation of the perfect supercell, and band edges in the primitive cell, in our DFT code (216 atoms): 22 s on one H200.", "HSE06 electron–phonon couplings with the band edges in our DFT code (217 atoms): 245 s on one H100.", "DD-r²SCAN in our DFT code: both charges' relaxations, the points of both curves, and the searches for lower electronic states (217 atoms): 1,016 s on one H100.", "DD-r²SCAN relaxation of the perfect supercell, and band edges in the primitive cell, in our DFT code (216 atoms): 26 s on one H200.", "HISS in our DFT code: both charges' relaxations, the points of both curves, and the searches for lower electronic states (217 atoms): 694 s on one H100.", "HISS relaxation of the perfect supercell, and band edges in the primitive cell, in our DFT code (216 atoms): 36 s on one H200.", "r²SCAN in our DFT code: both charges' relaxations, the points of both curves, and the searches for lower electronic states (217 atoms): 5,909 s on 32 vCPUs (Intel Xeon 6975P-C).", "r²SCAN relaxation of the perfect supercell, and band edges in the primitive cell, in our DFT code (216 atoms): 57 s on 32 vCPUs (AMD EPYC)."]}